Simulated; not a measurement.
{"formula": "Nb2Pt3", "space_group": "Immm", "property": "electric field gradients and quadrupole couplings", "method": {"name": "r²SCAN", "program": "dft", "known_error": "These runs use's own PAW data, which differ from the ground state's."}, "notes": ["The gradients are for atoms at rest. Vzz is the tensor's principal value of largest size. A coupling is the size of eQVzz/h, for the isotope's tabulated quadrupole moment Q (Stone, IAEA, INDC(NDS)-0833, 2021). A site's number counts its element's sites in the structure's order.", "Spin–orbit coupling is left out, which can move the gradients at and beside Pt. In our tests it moved some heavy elements' by next to nothing, and Bi's in Bi₂Se₃ by over half."], "caution": "Some of these results are doubtful; see the notes after them.", "structure": {"cell": {"a": 2.797, "b": 4.018, "c": 14.283}, "sites": [["Nb", "4i", 0, 0, 0.3934], ["Pt", "2a", 0, 0, 0], ["Pt", "4i", 0, 0, 0.1977]], "relaxed_in": "r²SCAN", "starting_structure": "a calculated one from the Alexandria database"}, "values": {"sites": {"Nb": {"Vzz_1e21_V_per_m2": 2.45, "asymmetry": 0.45, "isotope": "93Nb", "quadrupole_coupling_size_MHz": 18.9, "highest_NQR_line_MHz": 3.1}, "Pt1": {"Vzz_1e21_V_per_m2": -4.96, "asymmetry": 0.23, "Vzz_axis": "along b"}, "Pt2": {"Vzz_1e21_V_per_m2": 7.69, "asymmetry": 0.34, "Vzz_axis": "along b"}}}, "ground_state": {"method": "r²SCAN", "program": "dft", "energy_above_hull_meV_per_atom": 21, "magnetic_order": "none"}, "notes_on_the_results": {"notes": ["By Löwdin's projections in the DFT code, Pt1's d orbitals hold 8.84 electrons, and dxy + dx²−y² − (dxz + dyz)/2 − dz² is +0.02, with z along the axis of Vzz; Pt2's d orbitals hold 8.88 electrons, and dxy + dx²−y² − (dxz + dyz)/2 − dz² is +0.03, with z along the axis of Vzz. These counts move charge from anions to cations, so they compare only between sites with like neighbours, and to about 0.03 electron. A positive imbalance makes Vzz more positive, but uneven p orbitals, which aren't counted, often outweigh it.", "The gradient at Pt1 and Pt2 is what is left of large parts that cancel.", "At Nb, a coarser mesh of k-points may change the gradient by up to a quarter, or by 0.04 × 10²¹ V/m² where it is small.", "We haven't compared a gradient at Pt1 and Pt2 with measurement, so the known error doesn't cover it."]}, "run_times": {"this_property": ["r²SCAN single point with electric field gradients (5 atoms, 5,145 k-points): 70 s on 4 vCPUs (Intel Xeon).", "r²SCAN single point with electric field gradients on a coarser k-mesh as a check (5 atoms, 2,592 k-points): 41 s on 4 vCPUs (Intel Xeon).", "r²SCAN single point (5 atoms, 1,080 k-points): 15 s on 4 vCPUs (AMD EPYC).", "Together these used 8.4 vCPU-minutes."]}}